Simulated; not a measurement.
{"formula": "AuSn2SeS3", "space_group": "R-3m", "property": "band gap under pressure", "method": {"name": "r²SCAN+rVV10, from cells of slightly less and more volume with the shape and atoms relaxed, at 0 K", "program": "dft", "known_error": "In our tests of r²SCAN on nine mostly stiff crystals without moments, the gap's dE/d ln V was on average 1.0 eV from the measured one and its dE/dP 7 meV per GPa, though a soft crystal's error per GPa can be many times that."}, "notes": ["The slopes leave out spin–orbit coupling, which can change them."], "caution": "The crystal's structure or ground state is in some doubt; see the notes after the results.", "structure": {"cell": {"a": 7.669, "c": 20.744}, "sites": [["Au", "6c", 0, 0, 0.4275], ["Sn", "3a", 0, 0, 0], ["Sn", "9d", 0.5, 0, 0.5], ["Se", "6c", 0, 0, 0.2448], ["S", "18h", 0.1551, 0.8449, 0.0966]], "relaxed_in": "r²SCAN+rVV10", "starting_structure": "a calculated one from the Alexandria database"}, "values": {"gap_slope_with_pressure_meV_per_GPa": null, "gap_slope_with_log_volume_eV": null, "least_direct_gap_slope_with_log_volume_eV": null, "hydrostatic_bulk_modulus_GPa": 39.3}, "ground_state": {"method": "r²SCAN+rVV10", "program": "dft", "energy_above_hull_meV_per_atom": 98, "band_gap_eV": 0.07, "band_gap_with_spin_orbit_eV": 0.07, "magnetic_order": "none"}, "notes_on_the_results": {"notes": ["With 1% less and more volume (steps of 0.01 in ln V), and the shape and atoms relaxed, the pressure changes by +0.40 and −0.39 GPa, which is a bulk modulus of 39.3 GPa. Each 1% of volume changes a by 0.10% and c by 0.81%.", "The r²SCAN+rVV10 gap falls under 0.05 eV, which counts as none, when squeezed, so no slope is given. From the squeezed cell to the stretched one, the conduction bands begin −0.014, 0.072 and 0.158 eV above the top of the valence bands.", "The remaining notes are on the crystal's structure and ground state.", "In r²SCAN+rVV10, a gap as narrow as this crystal's is often half the real one, or less."]}, "run_times": {"this_property": ["r²SCAN+rVV10 relaxation in a fixed cell, 7 runs (14 atoms, 320 k-points): from 12 s (1 step) to 29 s (5 steps) on 16 vCPUs (AMD EPYC), summing to 2.3 min.", "r²SCAN+rVV10 single point with band energies, 3 runs (14 atoms): from 12 s (4×4×4 k-mesh, bands at 62 k-points) to 15 s (5×5×5 k-mesh, bands at 92 k-points) on 16 vCPUs (AMD EPYC), summing to 42 s.", "Together these used 48 vCPU-minutes."]}}